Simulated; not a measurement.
{"formula": "Nb6PtGa", "space_group": "I4/mmm", "property": "electric field gradients and quadrupole couplings", "method": {"name": "r²SCAN", "program": "dft", "known_error": "These runs use's own PAW data, which differ from the ground state's."}, "notes": ["The gradients are for atoms at rest. Vzz is the tensor's principal value of largest size. A coupling is the size of eQVzz/h, for the isotope's tabulated quadrupole moment Q (Stone, IAEA, INDC(NDS)-0833, 2021). A site's number counts its element's sites in the structure's order.", "Spin–orbit coupling is left out, which can move the gradients at and beside Pt. In our tests it moved some heavy elements' by next to nothing, and Bi's in Bi₂Se₃ by over half.", "We haven't compared a gradient at Pt with measurement, so the known error doesn't cover it."], "caution": "Some of these results are doubtful; see the notes after them.", "structure": {"cell": {"a": 4.785, "c": 12.062}, "sites": [["Nb", "4e", 0, 0, 0.2554], ["Nb", "8g", 0, 0.5, 0.1244], ["Pt", "2a", 0, 0, 0], ["Ga", "2b", 0, 0, 0.5]], "relaxed_in": "r²SCAN", "starting_structure": "a calculated one from the Alexandria database"}, "values": {"sites": {"Nb1": {"Vzz_1e21_V_per_m2": 3.95, "asymmetry": 0.0, "isotope": "93Nb", "quadrupole_coupling_size_MHz": 30.6, "highest_NQR_line_MHz": 5.09}, "Nb2": {"Vzz_1e21_V_per_m2": 5.47, "asymmetry": 0.38, "isotope": "93Nb", "quadrupole_coupling_size_MHz": 42.3, "highest_NQR_line_MHz": 6.98}, "Pt": {"Vzz_1e21_V_per_m2": -7.37, "asymmetry": 0.0, "Vzz_axis": "along c (towards a neighbouring Nb)"}, "Ga": {"Vzz_1e21_V_per_m2": -5.63, "asymmetry": 0.0, "isotope": "69Ga", "quadrupole_coupling_size_MHz": 23.3, "highest_NQR_line_MHz": 11.6}}}, "ground_state": {"method": "r²SCAN", "program": "dft", "energy_above_hull_meV_per_atom": 118, "magnetic_order": "none"}, "notes_on_the_results": {"notes": ["By Löwdin's projections in the DFT code, Pt's d orbitals hold 8.82 electrons, and dxy + dx²−y² − (dxz + dyz)/2 − dz² is +0.12, with z along the axis of Vzz. These counts move charge from anions to cations, so they compare only between sites with like neighbours, and to about 0.03 electron. A positive imbalance makes Vzz more positive, but uneven p orbitals, which aren't counted, often outweigh it.", "The gradient at Pt is what is left of large parts that cancel.", "At Nb1, Nb2 and Ga, a coarser mesh of k-points may change the gradient by up to a quarter, or by 0.04 × 10²¹ V/m² where it is small."]}, "run_times": {"this_property": ["r²SCAN single point with electric field gradients (8 atoms, 3,087 k-points): 65 s on 4 vCPUs (Intel Xeon).", "r²SCAN single point with electric field gradients on a coarser k-mesh as a check (8 atoms, 1,600 k-points): 50 s on 4 vCPUs (Intel Xeon).", "r²SCAN single point (8 atoms, 800 k-points): 30 s on 4 vCPUs (Intel Xeon).", "Together these used 9.7 vCPU-minutes."]}}